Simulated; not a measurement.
{"formula": "SrCrO4", "space_group": "P2_1/c", "property": "relaxed structure and ground state", "method": {"name": "revPBE+D3", "program": "dft", "in_general": "The crystal is relaxed with density functional theory in a plane-wave PAW code, using revPBE+D3, with spin. That is revPBE, a GGA functional, with the D3(BJ) correction for dispersion forces. DFT starts from a learned potential's guess (PET-MAD or PET-OMat) where that lies near the starting structure, and from the starting structure too where the guess goes far. A few collinear magnetic orders are tried wherever a moment survives, and the relaxation keeps the starting symmetry unless such an order lowers it. All this is at 0 K, for perfectly ordered crystals, without zero-point energy, spin–orbit coupling or a Hubbard U."}, "structure": {"cell": {"a": 6.793, "b": 7.448, "c": 8.672, "beta": 126.64}, "sites": [["Sr", "4e", 0.1719, 0.1575, 0.2723], ["Cr", "4e", 0.3137, 0.6641, 0.1983], ["O", "4e", 0.125, 0.6605, 0.6202], ["O", "4e", 0.1988, 0.5049, 0.2569], ["O", "4e", 0.3321, 0.5993, 0.0256], ["O", "4e", 0.4045, 0.2173, 0.119]], "relaxed_in": "revPBE+D3", "starting_structure": "a measured one from the Crystallography Open Database", "before_relaxation": {"space_group": "P2_1/c", "cell": {"a": 6.741, "b": 7.375, "c": 8.591, "beta": 126.77}, "sites": [["Sr", "4e", 0.1699, 0.159, 0.2719], ["Cr", "4e", 0.3108, 0.6649, 0.1977], ["O", "4e", 0.1177, 0.6627, 0.6201], ["O", "4e", 0.2022, 0.5055, 0.2584], ["O", "4e", 0.3275, 0.6012, 0.0256], ["O", "4e", 0.4105, 0.2179, 0.1224]]}}, "values": {"volume_Å3_per_atom": 14.67, "density_g_per_cm3": 3.84, "formation_energy_eV_per_atom": -2.361, "band_gap_eV": 2.76, "least_direct_gap_eV": 2.8, "magnetic_order": "none"}, "measured": ["Measured at an unlisted temperature: a = 6.741 Å, b = 7.375 Å, c = 8.591 Å and β = 126.77° (Effenberger and Pertlik, Zeitschrift für Kristallographie, 1986; COD 9014695). The relaxed volume is 2.9% larger. In the measured cell, the relaxed fractional coordinates put every atom within 0.06 Å of its measured place."], "notes_on_the_results": {"notes": ["Relaxed SrCrO₄: space group P2_1/c, 24 atoms in the primitive cell, 14.67 Å³ per atom, 3.84 g/cm³", "Neighbours: Sr has 9 O at 2.60 to 3.00 Å [1 more O at 3.33 Å]. Cr has 4 O (2 at 1.65 and 2 at 1.66 Å) [CrO₄ tetrahedron, angles 106 to 112°]. O1 has 1 Cr at 1.66 Å and 3 Sr (1 at 2.64, 1 at 2.73 and 1 at 3.00 Å). O2 has 1 Cr at 1.66 Å and 2 Sr at 2.60 and 2.63 Å. O3 has 1 Cr at 1.65 Å and 2 Sr at 2.61 and 2.75 Å. O4 has 1 Cr at 1.65 Å and 2 Sr at 2.60 and 2.64 Å. The shortest Sr–Cr distance is 3.35 Å.", "Formation energy: −2.361 eV per atom, from fcc Sr (space group Fm-3m), antiferromagnetic bcc Cr (space group Im-3m) and O₂ molecules.", "Magnetism: no moments survive from a start with parallel spins.", "Band gap (revPBE+D3): 2.76 eV, indirect, from the zone-boundary point k = (0.5, 0, 0) to a point near k = (0.14, 0.12, 0.16). The least direct gap is 2.80 eV, at a point near k = (0.45, 0, 0.11). Here k is in the reciprocal axes of the conventional cell."]}, "run_times": {"this_calculation": ["The learned potential PET-OMat, first guess at the structure, which DFT may not use (24 atoms): 11 s on 4 vCPUs (AMD EPYC).", "revPBE+D3 single point (24 atoms, 36 k-points, spin-polarised): 38 s on 4 vCPUs (Intel Xeon).", "revPBE+D3 single point (24 atoms, 120 k-points): 9 s on 16 vCPUs (AMD EPYC).", "revPBE+D3 relaxation (24 atoms, 36 k-points, 6 steps): 8 s on 16 vCPUs (AMD EPYC).", "revPBE+D3 single point with band energies, 2 runs (24 atoms, 36 k-points): 9 s (bands at 90 k-points) and 11 s (bands at 38 k-points) on 16 vCPUs (AMD EPYC).", "revPBE+D3 single point with band energies (24 atoms, 36 k-points, bands at 11 k-points): 11 s on 4 vCPUs (AMD EPYC).", "s-dftd3, D3 dispersion energies at several volumes (24 atoms): 1 s on 4 vCPUs (AMD EPYC).", "Together these used 14 vCPU-minutes."]}}